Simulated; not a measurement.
{"formula": "Ba6GaSi2", "space_group": "Immm", "property": "magnetic ground state among collinear orders", "method": {"name": "r²SCAN", "program": "dft", "known_error": "On metals with no moment on V to Ni or in an f shell in our tests, it told rightly whether a magnet has a net moment or is an antiferromagnet in 4 of 7, gave moments to 7 of 18 that have no magnetic order, and made weak magnets' moments several times too large. Its competing phases and elements may have used any of our builds. Put on one zero, their energies agreed within 0.13 meV per atom in nine of ten, but about one magnetic run in fifty ended in another state."}, "notes": ["The moments are spins alone, and a site's is that within a sphere whose radius is about 0.4 of its atom's shortest bond.", "A label such as Ba1 counts that element's sites, in the structure's order."], "caution": "Some of these results are doubtful; see the notes after them.", "structure": {"cell": {"a": 11.145, "b": 11.412, "c": 11.734}, "sites": [["Ba", "8l", 0, 0.2011, 0.2288], ["Ba", "8m", 0.3031, 0, 0.3254], ["Ba", "8n", 0.2844, 0.1772, 0], ["Ga", "2a", 0, 0, 0], ["Ga", "2c", 0.5, 0.5, 0], ["Si", "4g", 0, 0.3864, 0], ["Si", "4j", 0.5, 0, 0.1044]], "relaxed_in": "r²SCAN", "starting_structure": "a calculated one from the Alexandria database"}, "values": {"magnetic_order": "antiferromagnetic", "kind_of_order_is_decided_in_this_method": true, "net_moment_μB_per_formula_unit": 0.0, "site_moments_μB": {"Ba1": [0.09, -0.09, 0.02, -0.02], "Ba2": [0.04, -0.04], "Ba3": [0.06, -0.06, 0.0], "Ga1": [0.37, -0.37], "Ga2": [0.37, -0.37]}, "list_of_orders": [{"order": "the ground state's order (spins opposed in half of the Ga1–Ga2 pairs at 5.86 Å and half at 7.97 Å)", "energy_meV_per_magnetic_atom": -51}, {"order": "parallel spins", "energy_meV_per_magnetic_atom": 0}, {"order": "spins opposed in all of the Ga1–Ga2 pairs at 5.86 Å and all at 7.97 Å", "energy_meV_per_magnetic_atom": 1.3}, {"order": "spins opposed in none of the Ga1–Ga2 pairs at 5.86 Å and half at 7.97 Å (0.5 μB on Ga)", "energy_meV_per_magnetic_atom": 39}]}, "ground_state": {"method": "r²SCAN", "program": "dft", "energy_above_hull_meV_per_atom": 70}, "notes_on_the_results": {"notes": ["By their coarse meshes of k-points, the list's energies can be several meV off.", "Spins are opposed in half of the Ga1–Ga2 pairs at 5.87 Å and in half at 7.98 Å. The spins form (101) layers 4.0 Å apart, two up and two down. DFT often gives a metal weak moments that the real one lacks, so this one's may not be real.", "This is the lowest state found from eight collinear starts. The list's distances and energies, per Ga, are from rougher runs with fewer k-points, on the structure relaxed from parallel spins. With the two compared states relaxed and with the full k-points, this state lies 54 meV per Ga below parallel spins. The list leaves out further states, from +46 up.", "In its magnetic order, a distortion strains the crystal by up to 0.3% and shifts atoms by up to 0.05 Å, which is averaged out in the structure that is given."]}}